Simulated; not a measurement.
{"formula": "IBrCl", "space_group": "P1", "property": "refractive index and optical absorption", "method": {"name": "r²SCAN+rVV10 by independent particles, moved to HSE06's gap, without excitons, local fields, phonons or spin–orbit coupling", "program": "dft", "known_error": "In our tests on 54 crystals with direct gaps over 1.2 eV, it missed the refractive index measured below the gap by 3% on average, while Abbe numbers were about a quarter too high, and absorption near the edge was often only half the measured."}, "notes": ["Local fields would lower the index and the absorption most for light polarised perpendicular to its chains. If p, d or f levels of I form a band edge, spin–orbit coupling mixes them, which can shrink the spread between polarisations.", "The onsets share the error of HSE06's gap. In our tests on 150 semiconductors to which it gave 1 to 4 eV, HSE06 missed the measured gap by 0.3 eV on average, and was up to about 1 eV too narrow in ionic ones.", "Coordinates of k are in the reciprocal axes of the conventional cell.", "The remaining notes are on the crystal's structure and ground state.", "The gap of a halide in r²SCAN+rVV10 is typically 25 to 35% too narrow, by our tests.", "With spin–orbit coupling a gap in r²SCAN+rVV10 is usually too narrow, so it needn't be nearer the real one than the gap without."], "caution": "Some of these results are doubtful; see the notes after them.", "values": {"refractive_index_at_long_wavelengths": 2.49, "electronic_permittivity": 6.22, "refractive_index_at_589_nm": 3.11, "refractive_index_at_589_nm_by_polarisation": {"nearly perpendicular to the bc plane": 2.04, "at 34° from c": 2.8, "at 46° from b": 4.13}, "birefringence_at_long_wavelengths": 1.026, "birefringence_at_589_nm": 2.094, "abbe_number": null, "onset_of_direct_absorption_at_1_per_μm_eV": 2.41, "onset_above_band_gap_eV": 0.01, "onset_of_direct_absorption_at_10_per_μm_eV": 2.44, "direct_absorption_at_589_nm_per_μm": 0, "efficiency_of_an_ideal_solar_cell_0.5_μm_thick_by_direct_absorption_percent": 14.3}, "structure": {"cell": {"a": 4.244, "b": 7.109, "c": 7.765, "alpha": 77.76, "beta": 91.34, "gamma": 72.55}, "sites": [["I", "1a", 0, 0, 0], ["I", "1a", 0.148, 0.6915, 0.5378], ["Br", "1a", 0.0715, 0.3097, 0.7759], ["Br", "1a", 0.9341, 0.608, 0.2553], ["Cl", "1a", 0.4046, 0.7485, 0.834], ["Cl", "1a", 0.6584, 0.2021, 0.1801]], "relaxed_in": "r²SCAN+rVV10", "starting_structure": "a calculated one from the Open Quantum Materials Database"}, "ground_state": {"method": "r²SCAN+rVV10", "program": "dft", "energy_above_hull_meV_per_atom": 15, "magnetic_order": "none"}, "notes_on_the_results": {"notes": ["Every transition is moved up by 0.54 eV, which makes the least direct gap 2.41 eV, as in HSE06. That is also its band gap, to within 0.02 eV.", "The transition across r²SCAN+rVV10's least direct gap, at the zone-boundary point k = (0.5, 0.5, 0.5), is allowed: its Kane energy 2|p|²/m is 2.39 eV, as a mean over polarisations.", "Some polarisation reaches 1 per μm at 2.41 eV, and at 2.74 eV all of them do, a spread of 0.34 eV. The first polarisation lies at 43° from b and the last at 23° from a, 89° apart.", "Up to 9 eV, the mean ε₂, smoothed by 0.1 eV, has peaks of 13 at 2.7 eV, 7.0 at 4.2 eV and 1.0 at 7.5 eV.", "The mean index rises by 1.4136 from 656 to 486 nm, for an Abbe number of 1.5, which doesn't count, since the crystal absorbs at or near those wavelengths.", "Sunlight (AM1.5G) offers 7.5 mA/cm² above the band gap of 2.40 eV, of which a film 500 nm thick on a mirror, with no reflection at its front, absorbs 7.4. With only the radiative loss of a perfect absorber with that gap, a film's efficiency would be 14.3%.", "Spin–orbit coupling, which is left out, narrows the least direct gap by 0.21 eV, and may move the onsets by as much.", "The remaining notes are on the crystal's structure and ground state.", "The crystal's relaxation moved far from the starting structure."]}, "run_times": {"this_property": ["HSE06 single point with band energies (6 atoms, 56 k-points, bands at 6 k-points): 23 s on 16 vCPUs (Intel Xeon).", "r²SCAN+rVV10 single point with independent-particle optics (6 atoms, 84 k-points, 69 bands, k·p interpolation between the k-points): 48 s on 4 vCPUs (Intel Xeon).", "r²SCAN+rVV10 single point with independent-particle optics (6 atoms, 84 k-points, 1 k-point for the optics, 13 empty bands): 37 s on 4 vCPUs (Intel Xeon).", "Together these used 12 vCPU-minutes."]}}